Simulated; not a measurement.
{"series": "Light atoms in amorphous Ti₃₅Al₁₅N₅₀", "what_changes": "the guest", "about": "These values are gathered from the members' own records, and the series may have further members that aren't given here. A pair of members is compared in the methods that have both. The methods disagree on it if two put it in opposite orders, each by more than any stated margin, and it's otherwise too close to tell if one is within that margin. Signs are counted likewise. A percentage is null where the mean size is within the margin. Agreement between methods doesn't show that they're right.", "quantities": [{"quantity": "the solution energy at a cell's lowest site, from the element's gas (or diamond, or α-boron), in eV", "methods_and_checks": ["Plane-wave PAW DFT in VASP 6.6.1, as means over periodic cells of 100 to 120 atoms that learned potentials quenched. The learned potential PET-MAD-S 1.6 mapped the guest's sites and hops. r²SCAN chose among them, and relaxed the lowest site and the highest saddle. PBEsol and RPBE are single points on those structures, scaled to their own volumes of the host, and may themselves prefer others. No value includes vibrations, and the search can miss a lower site or chain. Between the cells of one glass, the activation energy of diffusion has a standard deviation of about 15%. The solution energy's is 0.06 eV for H in alloys and 0.2 eV in nitrides and carbides (of a typical 0.4 eV), 0.2 to 0.3 eV for N, O and F (about 10%), 0.3 to 0.4 eV for B, C and Cl (35 to 50%), and 0.2, 0.45 and 0.7 eV for He, S and Ar (about 20%). Br's is 0.7 eV, as large as its typical value. A smaller difference between two hosts may be chance. This sort of case hasn't been checked against measurements. For H in metallic glasses, the same calculation mostly gave barriers that were too high, by 30 to 80%, and too low a D."], "members": [{"member": "H", "note": "Its record lists doubts.", "r²SCAN": -0.68, "PBEsol": -0.68, "RPBE": -0.4}, {"member": "He", "note": "The mean activation energies are over only 2 of the 3 cells. Its record lists doubts.", "r²SCAN": 0.66, "PBEsol": 0.62, "RPBE": 0.79}, {"member": "B", "note": "Its record lists doubts."}, {"member": "C", "note": "Its record lists doubts.", "r²SCAN": -0.65, "PBEsol": -0.38, "RPBE": -0.39}, {"member": "N", "note": "The chain is one on which the added N atom itself travels. Trading places with the host's own N wasn't searched, and may be easier. Its record lists doubts.", "r²SCAN": -2.22, "PBEsol": -2.03, "RPBE": -1.5}, {"member": "O", "note": "The mean activation energies are over only 2 of the 3 cells. Its record lists doubts.", "r²SCAN": -5.31, "PBEsol": -4.98, "RPBE": -4.46}, {"member": "F", "note": "Its record lists doubts.", "r²SCAN": -5.27, "PBEsol": -4.83, "RPBE": -4.48}, {"member": "S", "note": "Its record lists doubts.", "r²SCAN": -2.79, "PBEsol": -2.91, "RPBE": -2.08}, {"member": "Cl", "note": "The mean activation energies are over only 1 of the 3 cells. Its record lists doubts."}, {"member": "Ar", "note": "Its record lists doubts.", "r²SCAN": 2.42, "PBEsol": 2.02, "RPBE": 2.89}, {"member": "Br", "note": "The mean activation energies are over only 2 of the 3 cells. Its record lists doubts."}]}, {"quantity": "the activation energy of permeation: the highest saddle on the lowest endless chain, from the element's gas (or diamond, or α-boron), in eV", "methods_and_checks": ["Plane-wave PAW DFT in VASP 6.6.1, as means over periodic cells of 100 to 120 atoms that learned potentials quenched. The learned potential PET-MAD-S 1.6 mapped the guest's sites and hops. r²SCAN chose among them, and relaxed the lowest site and the highest saddle. PBEsol and RPBE are single points on those structures, scaled to their own volumes of the host, and may themselves prefer others. No value includes vibrations, and the search can miss a lower site or chain. Between the cells of one glass, the activation energy of diffusion has a standard deviation of about 15%. The solution energy's is 0.06 eV for H in alloys and 0.2 eV in nitrides and carbides (of a typical 0.4 eV), 0.2 to 0.3 eV for N, O and F (about 10%), 0.3 to 0.4 eV for B, C and Cl (35 to 50%), and 0.2, 0.45 and 0.7 eV for He, S and Ar (about 20%). Br's is 0.7 eV, as large as its typical value. A smaller difference between two hosts may be chance. This sort of case hasn't been checked against measurements. For H in metallic glasses, the same calculation mostly gave barriers that were too high, by 30 to 80%, and too low a D."], "members": [{"member": "H", "note": "Its record lists doubts.", "r²SCAN": 1.38, "PBEsol": 1.2, "RPBE": 1.42}, {"member": "He", "note": "The mean activation energies are over only 2 of the 3 cells. Its record lists doubts.", "r²SCAN": 2.76, "PBEsol": 2.68, "RPBE": 2.84}, {"member": "B", "note": "Its record lists doubts.", "r²SCAN": 2.53, "PBEsol": 2.34, "RPBE": 2.36}, {"member": "C", "note": "Its record lists doubts.", "r²SCAN": 2.85, "PBEsol": 2.71, "RPBE": 2.71}, {"member": "N", "note": "The chain is one on which the added N atom itself travels. Trading places with the host's own N wasn't searched, and may be easier. Its record lists doubts.", "r²SCAN": 1.14, "PBEsol": 1.36, "RPBE": 1.64}, {"member": "O", "note": "The mean activation energies are over only 2 of the 3 cells. Its record lists doubts.", "r²SCAN": -1.95, "PBEsol": -1.75, "RPBE": -1.51}, {"member": "F", "note": "Its record lists doubts.", "r²SCAN": -2.32, "PBEsol": -2.07}, {"member": "S", "note": "Its record lists doubts.", "r²SCAN": 1.81, "PBEsol": 1.5, "RPBE": 2.08}, {"member": "Cl", "note": "The mean activation energies are over only 1 of the 3 cells. Its record lists doubts.", "PBEsol": 1.77, "RPBE": 2.19}, {"member": "Ar", "note": "Its record lists doubts.", "r²SCAN": 7.34, "PBEsol": 6.89, "RPBE": 7.46}, {"member": "Br", "note": "The mean activation energies are over only 2 of the 3 cells. Its record lists doubts.", "r²SCAN": 4.3, "PBEsol": 3.98, "RPBE": 4.35}]}, {"quantity": "the activation energy of diffusion: the highest saddle on the lowest endless chain, over the lowest site, in eV", "methods_and_checks": ["Plane-wave PAW DFT in VASP 6.6.1, as means over periodic cells of 100 to 120 atoms that learned potentials quenched. The learned potential PET-MAD-S 1.6 mapped the guest's sites and hops. r²SCAN chose among them, and relaxed the lowest site and the highest saddle. PBEsol and RPBE are single points on those structures, scaled to their own volumes of the host, and may themselves prefer others. No value includes vibrations, and the search can miss a lower site or chain. Between the cells of one glass, the activation energy of diffusion has a standard deviation of about 15%. The solution energy's is 0.06 eV for H in alloys and 0.2 eV in nitrides and carbides (of a typical 0.4 eV), 0.2 to 0.3 eV for N, O and F (about 10%), 0.3 to 0.4 eV for B, C and Cl (35 to 50%), and 0.2, 0.45 and 0.7 eV for He, S and Ar (about 20%). Br's is 0.7 eV, as large as its typical value. A smaller difference between two hosts may be chance. This sort of case hasn't been checked against measurements. For H in metallic glasses, the same calculation mostly gave barriers that were too high, by 30 to 80%, and too low a D."], "members": [{"member": "H", "note": "Its record lists doubts.", "r²SCAN": 2.05, "RPBE": 1.82}, {"member": "He", "note": "The mean activation energies are over only 2 of the 3 cells. Its record lists doubts.", "r²SCAN": 1.99, "PBEsol": 1.95, "RPBE": 1.93}, {"member": "B", "note": "Its record lists doubts."}, {"member": "C", "note": "Its record lists doubts.", "r²SCAN": 3.51, "PBEsol": 3.09, "RPBE": 3.1}, {"member": "N", "note": "The chain is one on which the added N atom itself travels. Trading places with the host's own N wasn't searched, and may be easier. Its record lists doubts.", "r²SCAN": 3.36, "PBEsol": 3.4, "RPBE": 3.14}, {"member": "O", "note": "The mean activation energies are over only 2 of the 3 cells. Its record lists doubts.", "r²SCAN": 3.23, "PBEsol": 3.13, "RPBE": 2.76}, {"member": "F", "note": "Its record lists doubts.", "r²SCAN": 2.95, "PBEsol": 2.76, "RPBE": 2.78}, {"member": "S", "note": "Its record lists doubts.", "r²SCAN": 4.6, "PBEsol": 4.41, "RPBE": 4.16}, {"member": "Cl", "note": "The mean activation energies are over only 1 of the 3 cells. Its record lists doubts.", "r²SCAN": 4.14, "PBEsol": 3.91, "RPBE": 3.6}, {"member": "Ar", "note": "Its record lists doubts.", "r²SCAN": 4.93, "PBEsol": 4.87, "RPBE": 4.56}, {"member": "Br", "note": "The mean activation energies are over only 2 of the 3 cells. Its record lists doubts.", "r²SCAN": 5.78, "PBEsol": 5.65, "RPBE": 5.15}]}]}